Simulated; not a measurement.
{"formula": "CsGaCr2O8", "space_group": "P-3m1", "property": "effective masses", "method": {"name": "r²SCAN without spin–orbit coupling or phonons, as the bare bands' conductivity masses, averaged over each edge's carriers at 300 K", "program": "The DFT code and BoltzTraP2 26.3.1"}, "notes": ["A carrier's mass is the harmonic mean over directions.", "The distance to the next band is the least at one k-point, among the states within 0.1 eV of the edge.", "Values are capped at 50 mₑ. A heavier mass is only rough, and the interpolation's noise can make it far too light.", "The remaining notes are on the crystal's structure and ground state.", "In a chromate or an alkali metal's vanadate, the gap in r²SCAN can be too wide, as four were by 15 to 23% in our tests."], "caution": "Some of these results are doubtful; see the notes after them.", "values": {"electron_mass_mₑ": 6.2, "electron_masses_by_direction_mₑ": {"in the ab plane": 5.1, "along c": 11}, "electron_density_of_states_mass_mₑ": 12, "effective_density_of_conduction_states_at_300_K_per_cm3": 1.1e+21, "conduction_bottom_at": "M", "distance_to_the_next_conduction_band_eV": 0.0, "hole_mass_mₑ": 2.8, "hole_masses_by_direction_mₑ": {"in the ab plane": 1.9, "along c": "over 50"}, "hole_density_of_states_mass_mₑ": 4.5, "effective_density_of_valence_states_at_300_K_per_cm3": 2.4e+20, "valence_top_at": "Γ", "distance_to_the_next_valence_band_eV": 0.07}, "structure": {"cell": {"a": 5.42, "c": 8.063}, "sites": [["Cs", "1a", 0, 0, 0], ["Ga", "1b", 0, 0, 0.5], ["Cr", "2d", "1/3", "2/3", 0.2923], ["O", "2d", "1/3", "2/3", 0.0939], ["O", "6i", 0.1664, 0.8336, 0.3558]], "relaxed_in": "r²SCAN", "starting_structure": "a guess, made by putting other elements into a known structure and scaling its cell"}, "ground_state": {"method": "r²SCAN", "program": "dft", "energy_above_hull_meV_per_atom": 8, "magnetic_order": "none"}, "notes_on_the_results": {"notes": ["Holes, whose edge lies at Γ: 1.90 mₑ in the ab plane and 66 along c, with a harmonic mean of 2.80. Their density-of-states mass, with all bands and valleys, is 4.48 mₑ. At the edge's own wavevector, the next band lies 0.27 eV lower. Among the states within 0.1 eV of the edge, that vertical distance falls to about 0.07 eV.", "The remaining notes are on the crystal's structure and ground state.", "The crystal's relaxation moved far from the starting structure.", "The crystal lies 8 meV per atom above another structure of this formula, one from Alexandria in space group P-3."], "on_the_method": {"known_error": "We have no test on bands as narrow as its electrons', whose masses depend strongly on the functional, and whose real carriers often hop as small polarons, while in our tests the holes' masses of nine semiconductors were 13% off HSE06's."}}, "run_times": {"this_property": ["r²SCAN single point with band energies, 2 runs (12 atoms, 75 k-points): 19 s (bands at 2 k-points) and 29 s (bands at 38 k-points) on 4 vCPUs (Intel Xeon).", "r²SCAN single point with band energies, 4 runs (12 atoms, 75 k-points): from 9 s (bands at 232 k-points) to 19 s (bands at 320 k-points) on 16 vCPUs (Intel Xeon), summing to 52 s.", "BoltzTraP2, band interpolation and Boltzmann transport (12 atoms, 8 bands, 345 irreducible k-points): 11 s on 4 vCPUs (AMD EPYC).", "Together these used 18 vCPU-minutes."]}}